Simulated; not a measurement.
{"formula": "Ba3ScP3", "space_group": "Pnma", "property": "relaxed structure and formation energy", "method": {"name": "r²SCAN+rVV10", "program": "dft"}, "notes": ["A learned potential took the relaxation's first steps, and DFT finished it. No distortion of lower symmetry was looked for, except any that an order of spins or orbitals brings, so the crystal may be unstable against one.", "The hull is built from a list of measured and predicted phases of these elements, in the same method. Most of those were relaxed by a learned potential and then loosely by DFT, which in a few left the potential's cell as it was.", "In our tests the cohesive energies of 22 transition metals missed by 0.4 eV per atom on average, and a compound carries its elements' errors in proportion.", "A label such as Ba1 counts that element's sites, in the structure's order.", "Our list of phases has no other structure of this formula, so none was compared.", "The gap in r²SCAN+rVV10 is typically 20 to 30% too narrow, by our tests."], "structure": {"cell": {"a": 13.378, "b": 4.563, "c": 14.468}, "sites": [["Ba", "4c", 0.0808, 0.25, 0.1007], ["Ba", "4c", 0.2698, 0.25, 0.2966], ["Ba", "4c", 0.3561, 0.25, 0.9981], ["Sc", "4c", 0.051, 0.25, 0.705], ["P", "4c", 0.0317, 0.25, 0.3462], ["P", "4c", 0.0903, 0.25, 0.8781], ["P", "4c", 0.2266, 0.25, 0.6315]], "relaxed_in": "r²SCAN+rVV10", "before_relaxation": {"source": "a guess, made by putting other elements into another crystal's structure, and relaxing or resizing it with learned potentials", "space_group": "Pnma", "cell": {"a": 13.433, "b": 4.565, "c": 14.586}, "sites": [["Ba", "4c", 0.0821, 0.25, 0.0998], ["Ba", "4c", 0.2724, 0.25, 0.2969], ["Ba", "4c", 0.3583, 0.25, 1], ["Sc", "4c", 0.0485, 0.25, 0.7054], ["P", "4c", 0.0335, 0.25, 0.3462], ["P", "4c", 0.0878, 0.25, 0.8774], ["P", "4c", 0.2245, 0.25, 0.6325]]}}, "values": {"formation_energy_eV_per_atom": -1.392, "energy_above_hull_meV_per_atom": 0, "cohesive_energy_eV_per_atom": 4.47, "band_gap_eV": 1.29, "gap_is_direct": false, "least_direct_gap_eV": 1.38, "density_g_per_cm3": 4.14, "volume_Å3_per_atom": 31.54, "magnetic_order": "none", "dimensions_of_bonding": 3, "is_polar": false, "nearest_neighbours_Å": {"Sc–P": 2.56, "Ba–P": 3.18}, "neighbours": {"Ba1": "6 P at 3.22 to 3.61 Å [BaP₆ octahedron, uneven bonds, angles 77 to 97°]", "Ba2": "5 P (2 at 3.18, 1 at 3.26 and 2 at 3.30 Å) [distorted BaP₅ square pyramid; 1 more P at 4.07 Å]", "Ba3": "6 P (5 at 3.19 to 3.51 and 1 at 3.96 Å), 3 Sc (1 at 3.93 and 2 at 3.96 Å) and 3 Ba (1 at 3.97 and 2 at 4.07 Å) [BaP₆ octahedron, uneven bonds, angles 80 to 97°]", "Sc": "4 P (1 at 2.56, 1 at 2.58 and 2 at 2.64 Å) [ScP₄ tetrahedron, angles 103 to 119°]", "P1": "2 Sc at 2.64 Å (119° apart) and 5 Ba (2 at 3.26, 2 at 3.51 and 1 at 3.61 Å)", "P2": "1 Sc at 2.56 Å and 6 Ba (5 at 3.18 to 3.25 and 1 at 3.96 Å)", "P3": "1 Sc at 2.58 Å and 6 Ba (2 at 3.19, 2 at 3.30 and 2 at 3.47 Å)"}, "shortest_distances_of_other_pairs_Å": {"Ba–Sc": 3.57, "Ba–Ba": 3.8}, "lowest_mixture_of_other_formulas": [{"formula": "Ba3P2", "space_group": "I-42d", "share_of_atoms": 0.714, "formation_energy_eV_per_atom": -1.259, "structure_is_from": "the Materials Project"}, {"formula": "ScP", "space_group": "Fm-3m", "share_of_atoms": 0.286, "formation_energy_eV_per_atom": -1.709, "structure_is_from": "the Materials Project"}], "energy_above_that_mixture_meV_per_atom": -5}, "notes_on_the_results": {"notes": ["Through its 6 P, Ba1 shares faces with 2 Ba, edges with 5 Ba and 2 Sc, and corners with 13 Ba (Ba–P–Ba 113 to 163°) and 3 Sc. Through its 5 P, Ba2 shares a face with 1 Ba, edges with 6 Ba and 2 Sc, and corners with 9 Ba (Ba–P–Ba 113 to 163°) and 2 Sc. Through its 6 P, Ba3 shares a face with 1 Ba, edges with 7 Ba and 3 Sc, and corners with 10 Ba (Ba–P–Ba 123 to 160°) and 3 Sc. Through its 4 P, Sc shares edges with 7 Ba, and corners with 8 Ba and 2 Sc (Sc–P–Sc 119°).", "The formation energy is relative to bcc Ba, hcp Sc (ferromagnetic in r²SCAN+rVV10, unlike the real metal; the moments lower that metal by about 40 meV per Sc atom) and black P (measured enthalpies usually start from red P or else from white P, which lies higher).", "The relaxed crystal is itself among the listed phases, one built by analogy with a form of Ba₃InAs₃.", "No moments survive from a start with parallel spins.", "The band gap is indirect, from Γ to the zone-boundary point k = (0, 0.5, 0.5). The least direct gap lies at Γ. Here k is in the reciprocal axes of the conventional cell."], "on_the_method": {"known_error": "On compounds with a large volume per atom in our tests, it missed measured formation enthalpies by 0.06 eV per atom and volumes by 1.7% on average. Its competing phases and elements may have used any of our builds. Put on one zero, their energies agreed within 0.13 meV per atom in nine of ten, but about one magnetic run in fifty ended in another state."}}, "run_times": {"relaxation_and_ground_state": ["The learned potential PET-MAD, first guess at the structure, which DFT may not use (28 atoms): 14 s on 4 vCPUs (AMD EPYC).", "r²SCAN+rVV10 single point, 2 runs (28 atoms): 16 s (60 k-points) and 18 s (12 k-points, spin-polarised) on 16 vCPUs (AMD EPYC).", "r²SCAN+rVV10 relaxation (28 atoms, 12 k-points, 5 steps): 20 s on 16 vCPUs (AMD EPYC).", "r²SCAN+rVV10 single point with band energies, 2 runs (28 atoms, 12 k-points): 28 s (bands at 32 k-points) and 46 s (bands at 77 k-points) on 16 vCPUs (AMD EPYC).", "Together these used 35 vCPU-minutes."]}}